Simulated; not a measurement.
{"formula": "WPd9Cu2", "space_group": "P4/mmm", "property": "electric field gradients and quadrupole couplings", "method": {"name": "r²SCAN", "program": "our DFT code", "known_error": "In our tests on 74 crystals, 83 quadrupole couplings of various elements lay typically 10% from the measured ones, and within 25% four times in five, though small ones can be far off."}, "notes": ["The gradients are for atoms at rest. Vzz is the tensor's principal value of largest size. A coupling is the size of eQVzz/h, for the isotope's tabulated quadrupole moment Q (Stone, IAEA, INDC(NDS)-0833, 2021). A site's number counts its element's sites in the structure's order.", "Spin–orbit coupling is left out, which can move the gradients at and beside W. In our tests it moved some heavy elements' by next to nothing, and Bi's in Bi₂Se₃ by over half.", "At Pd1, Pd2, Pd3 and Pd4, a coarser mesh of k-points may change the gradient by up to a quarter, or by 0.04 × 10²¹ V/m² where it is small."], "caution": "Some of these results are doubtful; see the notes after them.", "structure": {"cell": {"a": 3.877, "c": 11.516}, "sites": [["W", "1a", 0, 0, 0], ["Pd", "1c", 0.5, 0.5, 0], ["Pd", "2e", 0, 0.5, 0.5], ["Pd", "2h", 0.5, 0.5, 0.332], ["Pd", "4i", 0, 0.5, 0.1643], ["Cu", "2g", 0, 0, 0.3387]], "relaxed_in": "r²SCAN", "starting_structure": "a calculated one from the Alexandria database"}, "values": {"sites": {"W": {"Vzz_1e21_V_per_m2": null}, "Pd1": {"Vzz_1e21_V_per_m2": -7.54, "asymmetry": 0.0, "isotope": "105Pd", "quadrupole_coupling_size_MHz": 120, "highest_NQR_line_MHz": 36.1}, "Pd2": {"Vzz_1e21_V_per_m2": -2.24, "asymmetry": 0.08, "isotope": "105Pd", "quadrupole_coupling_size_MHz": 35.8, "highest_NQR_line_MHz": 10.7}, "Pd3": {"Vzz_1e21_V_per_m2": 0.46, "asymmetry": 0.0, "isotope": "105Pd", "quadrupole_coupling_size_MHz": 7.27, "highest_NQR_line_MHz": 2.18}, "Pd4": {"Vzz_1e21_V_per_m2": -6.06, "asymmetry": 0.09, "isotope": "105Pd", "quadrupole_coupling_size_MHz": 96.7, "highest_NQR_line_MHz": 29.0}, "Cu": {"Vzz_1e21_V_per_m2": 0.65, "asymmetry": 0.0, "Vzz_axis": "along c", "isotope": "63Cu", "quadrupole_coupling_size_MHz": 3.45, "highest_NQR_line_MHz": 1.73}}}, "ground_state": {"method": "r²SCAN", "program": "our DFT code", "energy_above_hull_meV_per_atom": 54, "magnetic_order": "none"}, "notes_on_the_results": {"notes": ["In 10²¹ V/m², Vzz comes out as −0.22 (asymmetry 0.00) at W. That isn't given as a value, since it changes much with the k-points.", "At Cu, a coarser mesh of k-points changes the gradient by 6%.", "By Löwdin's projections, Cu's d orbitals hold 9.77 electrons, and dxy + dx²−y² − (dxz + dyz)/2 − dz² is 0.00, with z along the axis of Vzz. These counts move charge from anions to cations, so they compare only between sites with like neighbours, and to about 0.03 electron. A positive imbalance makes Vzz more positive, but uneven p orbitals, which aren't counted, often outweigh it.", "The gradient at Pd1, Pd2, Pd3 and Pd4 is what is left of large parts that cancel. In our repeats of gradients over 0.3 × 10²¹ V/m² that passed our other checks, our DFT code's and VASP's sizes differed by over a quarter at 3 of 36 sites of Pd and 12 of 55 of Pt."]}, "run_times": {"this_property": ["Our DFT code, r²SCAN single point with electric field gradients (12 atoms, 1,024 k-points): 26 s on 16 vCPUs (Intel Xeon).", "Our DFT code, r²SCAN single point with electric field gradients (12 atoms, 486 k-points): 33 s on 4 vCPUs (AMD EPYC).", "Our DFT code, r²SCAN single point (12 atoms, 486 k-points): 44 s on 4 vCPUs (AMD EPYC).", "Together these used 12 vCPU-minutes."]}}